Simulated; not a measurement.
{"formula": "CsSCN", "space_group": "Pnma", "property": "sound speeds, the Debye temperature, and rough estimates of the thermal conductivity", "method": {"name": "Christoffel's equation for sound, starting from the crystal as relaxed in optB88-vdW", "program": "VASP 6.6.1", "run_in": "optB88-vdW", "by_quantity": ["Debye temperature, longitudinal speed of sound, transverse speed of sound: optB88-vdW, from the elastic constants"], "in_general": "The elastic constants, from strained cells in the ground state's own method, give the speeds and the Debye temperature. Cahill's model gives the conductivity of a glass, and Slack's formula a rough one for the crystal, with no scattering calculated and the anharmonicity guessed from Poisson's ratio. In our test on 51 measured crystals, with r²SCAN's elastic constants, Slack's was typically off by a factor of 2.6, either way. The ground state's own program gives the stresses. Our own scripts fit the elastic constants to them, and apply the published formulas."}, "caution": "Some of these results are doubtful; see the notes after them.", "structure": {"cell": {"a": 7.939, "b": 6.207, "c": 8.339}, "sites": [["Cs", "4c", 0.175, 0.25, 0.1084], ["C", "4c", 0.1686, 0.25, 0.5596], ["N", "4c", 0.2839, 0.25, 0.469], ["S", "4c", 0.0136, 0.25, 0.6897]], "relaxed_in": "optB88-vdW", "starting_structure": "a calculated one from the Materials Project"}, "values": {"longitudinal_sound_speed_of_a_polycrystal_in_km/s": 2.78, "shear_sound_speed_of_a_polycrystal_in_km/s": 1.35, "Debye_mean_of_the_sound_speeds_in_km/s": 1.47, "highest_sound_speed_in_any_direction_in_km/s": 3.29, "lowest_sound_speed_in_any_direction_in_km/s": 0.96, "acoustic_impedance_of_a_polycrystal_in_MRayl": 8.6, "Debye_temperature_from_the_elastic_constants_in_K": 149, "least_lattice_thermal_conductivity_at_300_K_by_Cahill's_model_in_W/(m_K)": 0.34, "lattice_thermal_conductivity_at_300_K_by_Slack's_formula_in_W/(m_K)": 0.2}, "notes_on_the_results": {"notes": ["Sound, from the elastic constants by VASP's optB88-vdW: in a polycrystal 2.78 km/s lengthwise and 1.35 in shear, from a bulk modulus of 16.3 GPa, a shear modulus of 5.7 GPa and a density of 3.09 g/cm³. Its acoustic impedance is 8.6 MRayl.", "The three waves' speeds in km/s are 2.64, 1.76 and 1.13 along a; 3.05, 1.13 and 0.96 along b; 3.24, 1.76 and 0.96 along c. Over all directions they range from 0.96 to 3.29.", "Debye temperature: 149 K, from a mean speed of 1.47 km/s, which is over the single crystal's directions and weights the slowest waves most.", "Cahill's model gives 0.34 W/(m K) at 300 K for the conductivity that its lattice would have as a glass, which is roughly the least that it could have.", "Slack's formula gives 0.17 W/(m K) at 300 K, for 16 atoms in the primitive cell and a Grüneisen parameter of 2.08, which is only guessed from Poisson's ratio, 0.34. No scattering of phonons was calculated. That is under the value for a glass, so one of the two estimates has failed here."]}, "run_times": {"this_calculation": ["The learned potential PET-OMat, finite-difference Hessian to precondition DFT's relaxation, 7 runs (16 atoms): 8 to 16 s each on 4 vCPUs (Intel Xeon), summing to 78 s.", "VASP, optB88-vdW relaxation in a fixed cell for the elastic constants, 7 runs (16 atoms, 48 k-points): from 1.8 min (2 steps) to 5.2 min (5 steps) on 32 vCPUs, summing to 27 min.", "Together these used 14 vCPU-hours."]}}